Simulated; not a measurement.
{"formula": "C10H12Cl2CuN4O2", "space_group": "P-1", "property": "vacancy", "of": {"defect": "O vacancy", "charge": 0}, "method": {"name": "r²SCAN+rVV10 supercell, relaxed in a fixed cell", "program": "dft", "known_error": "In 25 pure metals the vacancy's energy was 0.3 eV from the measured one on average and up to 1.1 eV off, and O's in twelve oxides 0.8 eV and up to 1.9; no alloy or metallic compound was checked, and of magnetic compounds only two oxides, whose O vacancies were 0.3 and 0.9 eV too high."}, "notes": ["Only the neutral defect was calculated, though in a crystal with a gap a charged one may cost less.", "An element's sites are numbered in the order in which the structure lists them.", "The remaining notes are on the crystal's structure and ground state.", "r²SCAN binds monovalent Cu in oxides too weakly against divalent Cu and the metal, by about 0.1 eV for each Cu atom in our test against measurement. So it makes Cu₂O unstable against CuO and Cu, though the real one is stable. r²SCAN binds monovalent Cu in halides too weakly against divalent Cu and the metal, by 0.3 to 0.5 eV for each Cu atom in our tests against measurement. So it makes the real CuCl, CuBr and CuI unstable, and halides with less Cu too stable.", "Without a U, the gap in r²SCAN+rVV10 of a compound with moments on an open d shell can be several times too narrow.", "r²SCAN+rVV10 can choose the wrong magnetic order, or give one to a crystal that really has none."], "caution": "The crystal's structure or ground state is in some doubt; see the notes after the results.", "structure": {"cell": {"a": 7.881, "b": 8.044, "c": 11.317, "alpha": 73.57, "beta": 74.69, "gamma": 72.18}, "sites": [["Cu", "2i", 0.171, 0.2886, 0.2651], ["C", "2i", 0.0847, 0.1605, 0.697], ["C", "2i", 0.1353, 0.2335, 0.7762], ["C", "2i", 0.2011, 0.3496, 0.5227], ["C", "2i", 0.2219, 0.3716, 0.7231], ["C", "2i", 0.2592, 0.4301, 0.5938], ["C", "2i", 0.2606, 0.5554, 0.0301], ["C", "2i", 0.3116, 0.5881, 0.2127], ["C", "2i", 0.3173, 0.7093, 0.9626], ["C", "2i", 0.3717, 0.7419, 0.1519], ["C", "2i", 0.3745, 0.8031, 0.0238], ["O", "2i", 0.0198, 0.1445, 0.3908], ["O", "2i", 0.3401, 0.8032, 0.5664], ["N", "2i", 0.1152, 0.219, 0.5729], ["N", "2i", 0.221, 0.4057, 0.3905], ["N", "2i", 0.2584, 0.495, 0.1526], ["N", "2i", 0.2978, 0.5323, 0.3414], ["H", "2i", 0.0395, 0.1538, 0.4724], ["H", "2i", 0.0162, 0.0529, 0.7341], ["H", "2i", 0.1134, 0.8282, 0.6042], ["H", "2i", 0.1064, 0.1837, 0.8771], ["H", "2i", 0.213, 0.4786, -0.0129], ["H", "2i", 0.2612, 0.4336, 0.7818], ["H", "2i", 0.3275, 0.5363, 0.5497], ["H", "2i", 0.3154, 0.7549, 0.8633], ["H", "2i", 0.366, 0.8743, 0.4809], ["H", "2i", 0.3964, 0.8489, 0.6139], ["H", "2i", 0.4084, 0.8129, 0.2061], ["H", "2i", 0.4191, 0.9225, -0.0283], ["Cl", "2i", 0.0938, 0.2157, 0.1105], ["Cl", "2i", 0.4528, 0.0521, 0.3006]], "relaxed_in": "r²SCAN+rVV10", "starting_structure": "a measured one from the Crystallography Open Database"}, "values": {"formation_energy_with_its_atom_put_in_its_element_eV": null, "element_as": null, "change_of_net_moment_muB": null}, "ground_state": {"method": "r²SCAN+rVV10", "program": "dft", "energy_above_hull_meV_per_atom": 263, "magnetic_order": "antiferromagnetic", "kind_of_order_is_decided_in_this_method": false}, "notes_on_the_results": {"notes": ["Its energy isn't settled. Of the 73 atoms over 5.0 Å away, it moves 5 by more than the 0.5 Å that is allowed. The largest such move is Cl's 0.87 Å, so the supercell may be too small for it, or the crystal unstable. In a supercell of 124 atoms that repeats every 9.4 Å, the calculation gave 2.12 eV for the vacancy on O1, against O₂ molecules. The cell's net moment changed by 0.83 μB. A lone vacancy's energy in this crystal may be very different, so nothing here counts as a value. A learned potential (PET-OMat) gave DFT its first guess.", "The remaining notes are on the crystal's structure and ground state.", "Its volume ends 6% smaller than in the measured structure from which it began. The calculation leaves out thermal and zero-point expansion.", "The magnetic order is undecided, since the lowest states are too close to rank with confidence."]}, "run_times": {"this_property": ["The learned potential PET-OMat, relaxations of a supercell with a vacancy (123 atoms, 2 defect positions): 10 min on 16 vCPUs (AMD EPYC).", "r²SCAN+rVV10 relaxation in a fixed cell, 3 runs (8 k-points, spin-polarised): from 84 s (124 atoms, 11 steps) to 3.0 min (123 atoms, 18 steps) on 16 vCPUs, summing to 6.2 min.", "r²SCAN+rVV10 single point, 6 runs (spin-polarised): from 31 s (62 atoms, 16 k-points) to 67 s (123 atoms, 18 k-points) on 16 vCPUs, summing to 4.4 min.", "Together these used 5.6 vCPU-hours.", "Its runs, timed or not, include those on the perfect crystal, but not any shared ones behind its element's energy."]}}